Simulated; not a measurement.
{"material": "amorphous SiO₂/largely crystalline HfO₂ with an oxide layer of 75% Te and 25% Sr", "family": "dipole layers between amorphous silica and largely crystalline hafnia", "design": {"dopant": "Sr", "codopant": "Te", "share": 75}, "added_cations_1e14_per_cm2": {"Sr": 1.81, "Te": 5.44}, "method": "Learned potentials made this structure. NEP89 quenched the two films, and PET-MAD relaxed them, and then, with every mass set to 25 u, melted the middle of the stack at 5000 K, held it at 3200 K for 4.5 ps, cooled it to 1400 K in 9 ps and then to 100 K, and relaxed it. r²SCAN at 500 eV (PAW, Γ point, dipole correction) then relaxed it for up to 12 steps, towards 0.12 eV/Å. Atoms tagged 0 stayed where the potentials put them, and those tagged 2 moved as one body. The undoped stacks' and crystalline oxides' values were calculated beforehand in the DFT code, with the same PAW files. A threshold shift is the vacuum step of a blank, which is the same stack with a layer of HfO₂, less this stack's.", "check_against_measurements": "This method missed its check: for six elements, differences between mean shifts were 0.32 V off, where 0.25 was allowed and predicting no change gives 0.44. That supports a large change's direction, and not its size. The other quantities are unchecked. Measured with Sr alone, in other stacks: the most negative of five caps of unknown dose (Kirsch et al., Applied Physics Letters, 2008), whose shifts were 0.25 to 0.6 V in size (Sivasubramani et al., VLSI Symposium 2007). No measured shift was compared for Te.", "limits": "There is no silicon channel, gate metal or fixed charge, and the layer was put at the interface by hand. The potentials have no explicit long-range electrostatics. PET-MAD's energies favour large dipoles more than r²SCAN's do, so it probably exaggerates differences between layers. The slab's free faces can set its gap. The melt's height is fixed by an assumed volume for each oxide, which the added thickness mostly repeats.", "note": "This is one small glass. Its step scatters from glass to glass by 0.6 to 1.2 V, depending on the layer, so only the mean of many is a prediction. A state's shares are as the DFT code divides it among the atoms, and another division would give other shares.", "zero_of_the_shifts": "The blank only adds HfO₂ to HfO₂, which should shift nothing, yet its vacuum step lies 0.26 ± 0.05 V from that of the stack with no layer, for an unknown cause. So the zero of these shifts is unsure by about that much, and those from the blank were mostly more negative than the measured ones.", "threshold_shift_of_all_cells_V": {"mean": -0.873, "standard_error": 0.079, "cells": 127, "mean_from_the_stack_with_no_layer": -0.61}, "r2SCAN": {"vacuum_step_hafnia_less_silica_eV": -0.914, "slab_gap_eV": 3.288, "highest_filled_state_shares": {"O": 0.94, "Si": 0.04, "Hf": 0.0, "Te": 0.0, "Sr": 0.02}, "lowest_empty_state_shares": {"O": 0.42, "Si": 0.0, "Hf": 0.05, "Te": 0.51, "Sr": 0.02}, "threshold_shift_V": 0.18, "largest_force_left_eV_per_angstrom": 0.104, "dopants": {"Sr": {"effective_coordination_number": 4.02, "oxygen_bond_angstrom": 2.428, "share_of_its_oxygens_on_Si": 0.5, "share_of_its_oxygens_on_Hf": 0.1}, "Te": {"effective_coordination_number": 3.24, "oxygen_bond_angstrom": 1.911, "share_of_its_oxygens_on_Si": 0.18, "share_of_its_oxygens_on_Hf": 0.53}}, "Si_O_Si_bridges": 45, "oxygens_on_one_Si": 6, "O_O_bonds": 0}, "structure_from_the_learned_potentials": {"cell_angstrom": [10.5, 10.5, 30.0], "elements": "O O Si O O O O O O O Si O O O Si Si O O Si Si O O Si Si O O Si O Si Si O Si Si Si Si Si O Si Si O Si O Si O O O O O Si O O O O O O Si O O O O O O O Si O O Si O O O O O O Hf Hf Hf O O O Hf O O O O O Hf O O O Hf Hf Hf O O O Hf O O O O O Hf O O O O O O O Hf O O O O Hf O Hf O O Hf Hf O O O Hf O O O O O Hf O Hf Hf Hf Hf O Hf O O O Hf O Hf Te O O O Te O O O Sr O Te Te O O O Te O O Te O O Sr", "tags": "1010001011010010111101101000001110001111111110101111000010000010000101112211222121112211111212222121121221212212111112122111222222211112111222211111111111111111111111", "positions_angstrom": [[8.344, 8.658, 10.093], [10.096, 2.97, 6.16], [0.934, 9.894, 11.414], [10.276, 7.886, 8.283], [8.275, 9.634, 7.64], [0.673, 5.413, 7.401], [8.226, 4.926, 10.469], [6.567, 9.819, 5.495], [1.224, 6.32, 9.839], [2.34, 9.366, 11.84], [7.968, 6.648, 6.509], [6.184, 8.194, 14.747], [10.433, 0.871, 7.704], [6.603, 4.826, 8.501], [6.414, 7.586, 13.295], [10.237, 1.318, 6.15], [4.568, 3.776, 13.148], [8.342, 2.283, 10.496], [7.885, 1.564, 11.884], [2.284, 5.529, 10.774], [8.426, 7.992, 5.653], [3.899, 2.207, 11.208], [5.173, 3.049, 11.858], [3.906, 7.888, 8.059], [3.629, 6.354, 11.087], [9.047, 0.356, 5.525], [1.273, 0.52, 8.535], [5.052, 3.951, 6.679], [8.095, 9.594, 6.027], [8.754, 8.41, 8.591], [5.735, 4.091, 10.805], [4.803, 7.38, 10.791], [3.165, 2.682, 9.794], [2.573, 0.771, 5.995], [4.541, 2.48, 7.13], [5.128, 10.182, 6.16], [0.576, 0.846, 12.112], [0.337, 4.412, 12.59], [8.584, 9.002, 11.644], [7.835, 7.961, 12.622], [6.695, 5.152, 10.062], [5.249, 8.141, 12.195], [10.475, 1.681, 13.354], [2.739, 4.211, 9.935], [1.72, 5.198, 12.236], [2.347, 10.496, 7.431], [6.308, 1.93, 12.199], [4.578, 6.407, 7.91], [9.181, 3.652, 10.132], [10.436, 3.785, 11.109], [6.172, 6.629, 10.395], [7.862, 10.453, 11.825], [7.896, 7.128, 8.078], [5.435, 1.147, 6.842], [3.135, 2.264, 6.334], [9.962, 4.317, 7.122], [8.878, 2.013, 13.076], [4.354, 2.448, 8.736], [2.32, 7.533, 7.82], [6.473, 6.124, 6.152], [8.878, 5.3, 6.399], [1.109, 0.936, 5.315], [4.306, 8.377, 9.591], [0.96, 6.769, 8.295], [9.624, 3.639, 8.569], [4.681, 8.892, 7.045], [5.628, 5.337, 7.302], [1.91, 1.806, 9.323], [3.78, 10.468, 5.236], [10.162, 8.972, 11.892], [0.761, 3.082, 13.468], [0.841, 10.05, 9.755], [5.755, 5.679, 22.754], [7.01, 2.177, 24.335], [8.657, 3.794, 19.262], [5.984, 2.17, 20.648], [8.478, 5.681, 22.94], [5.756, 2.178, 22.753], [5.718, 0.428, 24.71], [0.752, 9.165, 20.614], [5.716, 7.434, 24.709], [2.091, 2.151, 19.111], [8.443, 7.378, 17.054], [0.021, 3.275, 16.458], [0.463, 3.93, 24.701], [9.594, 7.43, 23.228], [9.839, 2.176, 19.222], [7.173, 7.451, 20.9], [4.63, 3.902, 21.119], [3.306, 0.455, 19.394], [8.647, 0.345, 19.253], [7.012, 9.176, 24.335], [7.175, 0.472, 20.813], [3.23, 2.18, 22.949], [5.758, 9.175, 22.752], [9.593, 3.93, 23.227], [0.464, 0.429, 24.702], [7.352, 9.213, 18.983], [8.48, 9.179, 22.941], [9.86, 0.383, 21.028], [3.062, 7.049, 17.299], [4.342, 7.432, 23.239], [3.492, 0.615, 17.305], [8.159, 7.428, 24.758], [2.905, 3.93, 24.761], [4.611, 7.52, 21.075], [5.717, 3.932, 24.71], [6.32, 3.476, 15.106], [8.157, 3.93, 24.753], [1.755, 9.178, 24.335], [9.824, 3.921, 21.086], [0.463, 7.43, 24.702], [2.131, 9.263, 19.077], [4.61, 2.224, 19.188], [5.85, 5.797, 20.59], [1.849, 7.276, 20.607], [0.76, 2.147, 20.675], [0.506, 5.674, 22.745], [6.476, 5.735, 16.056], [1.756, 5.677, 24.334], [7.012, 5.68, 24.335], [1.863, 3.98, 20.894], [4.627, 0.449, 21.066], [9.786, 5.276, 13.354], [9.593, 0.43, 23.229], [3.228, 9.182, 22.949], [2.904, 0.43, 24.764], [3.228, 5.681, 22.948], [0.503, 2.178, 22.747], [8.159, 0.428, 24.756], [4.344, 0.43, 23.24], [9.866, 9.123, 19.145], [3.377, 7.617, 19.319], [8.551, 7.511, 19.363], [6.048, 9.227, 20.629], [4.344, 3.932, 23.238], [7.069, 4.072, 20.449], [3.3, 3.835, 19.457], [3.402, 4.135, 17.201], [0.505, 9.175, 22.747], [8.476, 2.179, 22.941], [1.757, 2.179, 24.333], [2.902, 7.43, 24.762], [0.568, 5.63, 20.612], [2.114, 5.452, 16.924], [7.208, 2.04, 18.888], [4.252, 5.691, 19.34], [4.66, 9.21, 19.117], [6.278, 2.897, 17.2], [7.988, 3.743, 17.291], [0.056, 0.886, 14.77], [4.148, 0.529, 14.612], [8.922, 4.983, 15.433], [9.519, 5.645, 19.152], [5.186, 4.921, 14.607], [4.78, 10.369, 16.186], [6.321, 1.11, 16.477], [6.762, 6.387, 18.712], [9.158, 0.673, 17.226], [0.285, 1.442, 16.634], [1.881, 0.416, 20.929], [9.867, 7.394, 21.067], [6.572, 7.396, 16.952], [1.618, 5.211, 18.744], [6.29, 5.915, 13.347], [4.253, 10.432, 12.37]]}, "structure_after_r2SCAN": {"cell_angstrom": [10.5, 10.5, 30.0], "elements": "O O Si O O O O O O O Si O O O Si Si O O Si Si O O Si Si O O Si O Si Si O Si Si Si Si Si O Si Si O Si O Si O O O O O Si O O O O O O Si O O O O O O O Si O O Si O O O O O O Hf Hf Hf O O O Hf O O O O O Hf O O O Hf Hf Hf O O O Hf O O O O O Hf O O O O O O O Hf O O O O Hf O Hf O O Hf Hf O O O Hf O O O O O Hf O Hf Hf Hf Hf O Hf O O O Hf O Hf Te O O O Te O O O Sr O Te Te O O O Te O O Te O O Sr", "tags": "1010001011010010111101101000001110001111111110101111000010000010000101112211222121112211111212222121121221212212111112122111222222211112111222211111111111111111111111", "positions_angstrom": [[8.353, 8.659, 10.098], [10.096, 2.97, 6.16], [0.936, 9.93, 11.431], [10.276, 7.886, 8.283], [8.275, 9.634, 7.64], [0.673, 5.413, 7.401], [8.248, 4.969, 10.451], [6.567, 9.819, 5.495], [1.234, 6.327, 9.836], [2.352, 9.434, 11.868], [7.968, 6.648, 6.509], [6.051, 8.378, 14.67], [10.433, 0.871, 7.704], [6.603, 4.826, 8.501], [6.375, 7.703, 13.267], [10.237, 1.318, 6.15], [4.538, 3.862, 13.081], [8.337, 2.321, 10.494], [7.891, 1.606, 11.884], [2.292, 5.542, 10.775], [8.426, 7.992, 5.653], [3.918, 2.204, 11.201], [5.177, 3.075, 11.848], [3.906, 7.888, 8.059], [3.642, 6.37, 11.082], [9.047, 0.356, 5.525], [1.273, 0.52, 8.535], [5.052, 3.951, 6.679], [8.095, 9.594, 6.027], [8.754, 8.41, 8.591], [5.768, 4.099, 10.796], [4.805, 7.402, 10.764], [3.169, 2.68, 9.799], [2.573, 0.771, 5.995], [4.541, 2.48, 7.13], [5.128, 10.182, 6.16], [0.529, 0.861, 12.143], [0.326, 4.444, 12.573], [8.605, 9.034, 11.642], [7.83, 8.03, 12.647], [6.711, 5.172, 10.056], [5.242, 8.211, 12.133], [10.46, 1.743, 13.37], [2.749, 4.213, 9.959], [1.705, 5.255, 12.234], [2.347, 10.496, 7.431], [6.312, 1.959, 12.213], [4.578, 6.407, 7.91], [9.187, 3.679, 10.129], [10.455, 3.81, 11.085], [6.176, 6.648, 10.381], [7.902, 10.496, 11.802], [7.896, 7.128, 8.078], [5.435, 1.147, 6.842], [3.135, 2.264, 6.334], [9.962, 4.317, 7.122], [8.87, 2.082, 13.072], [4.354, 2.448, 8.736], [2.32, 7.533, 7.82], [6.473, 6.124, 6.152], [8.878, 5.3, 6.399], [1.109, 0.936, 5.315], [4.3, 8.395, 9.573], [0.96, 6.769, 8.295], [9.624, 3.639, 8.569], [4.681, 8.892, 7.045], [5.628, 5.337, 7.302], [1.912, 1.814, 9.312], [3.78, 10.468, 5.236], [10.18, 8.977, 11.894], [0.787, 3.122, 13.427], [0.844, 10.067, 9.769], [5.483, 6.124, 22.693], [6.738, 2.622, 24.274], [8.389, 4.238, 19.246], [5.714, 2.602, 20.603], [8.206, 6.126, 22.88], [5.484, 2.622, 22.692], [5.446, 0.873, 24.649], [0.477, 9.603, 20.549], [5.444, 7.878, 24.649], [1.834, 2.587, 19.058], [8.131, 7.708, 16.973], [-0.224, 3.572, 16.246], [0.191, 4.374, 24.641], [9.322, 7.874, 23.167], [9.583, 2.624, 19.162], [6.902, 7.874, 20.831], [4.353, 4.348, 21.056], [3.042, 0.895, 19.341], [8.381, 0.769, 19.183], [6.74, 9.62, 24.274], [6.904, 0.903, 20.75], [2.958, 2.625, 22.889], [5.486, 9.619, 22.691], [9.32, 4.374, 23.166], [0.192, 0.873, 24.642], [7.088, 9.636, 18.928], [8.208, 9.623, 22.881], [9.589, 0.818, 20.954], [2.738, 7.481, 17.249], [4.07, 7.877, 23.179], [3.278, 1.04, 17.239], [7.887, 7.872, 24.697], [2.632, 4.374, 24.701], [4.336, 7.964, 21.007], [5.444, 4.376, 24.65], [6.194, 3.718, 15.075], [7.885, 4.374, 24.693], [1.483, 9.623, 24.274], [9.558, 4.357, 21.029], [0.19, 7.874, 24.642], [1.863, 9.709, 19.026], [4.356, 2.667, 19.137], [5.566, 6.22, 20.538], [1.571, 7.704, 20.518], [0.498, 2.59, 20.614], [0.234, 6.118, 22.685], [6.118, 5.978, 16.059], [1.484, 6.122, 24.273], [6.739, 6.124, 24.274], [1.602, 4.423, 20.836], [4.356, 0.883, 21.007], [9.742, 5.3, 13.298], [9.321, 0.875, 23.168], [2.956, 9.626, 22.888], [2.632, 0.874, 24.704], [2.956, 6.126, 22.887], [0.231, 2.622, 22.687], [7.887, 0.872, 24.696], [4.072, 0.875, 23.18], [9.602, 9.546, 19.073], [3.105, 8.06, 19.25], [8.278, 7.939, 19.297], [5.78, 9.658, 20.568], [4.072, 4.376, 23.177], [6.798, 4.499, 20.431], [3.035, 4.27, 19.39], [3.142, 4.584, 17.137], [0.233, 9.619, 22.686], [8.204, 2.623, 22.88], [1.485, 2.623, 24.273], [2.63, 7.874, 24.702], [0.303, 6.068, 20.554], [1.838, 5.873, 16.87], [6.964, 2.49, 18.854], [3.974, 6.135, 19.279], [4.4, 9.642, 19.045], [6.084, 3.293, 17.16], [7.781, 4.143, 17.25], [0.018, 1.021, 14.824], [4.065, 0.897, 14.586], [8.669, 5.288, 15.297], [9.257, 6.08, 19.103], [5.021, 5.086, 14.508], [4.593, 10.764, 16.2], [6.112, 1.464, 16.554], [6.503, 6.739, 18.668], [8.909, 1.097, 17.163], [0.074, 1.793, 16.62], [1.612, 0.857, 20.872], [9.593, 7.84, 21.002], [6.275, 7.656, 16.893], [1.322, 5.605, 18.669], [6.262, 6.037, 13.362], [4.266, 10.481, 12.453]]}, "run_times": ["melt and quench of 2 cells with the learned potential PET-MAD, 64 runs (166 atoms): 2,461 to 4,590 s each on 4 vCPUs (AMD EPYC, Intel Xeon).", "r²SCAN relaxation, 128 runs (166 atoms): 135 to 1,340 s each on 16 vCPUs (AMD EPYC, Intel Xeon).", "HSE06 single point, 3 runs (166 atoms): 553 to 999 s each on 16 vCPUs (AMD EPYC, Intel Xeon)."]}